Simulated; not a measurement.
{"material": "amorphous SiO₂/largely crystalline HfO₂ with an oxide layer of 50% Ra and 50% Th", "family": "dipole layers between amorphous silica and largely crystalline hafnia", "design": {"dopant": "Ra", "codopant": "Th", "share": 50}, "added_cations_1e14_per_cm2": {"Ra": 3.63, "Th": 3.63}, "method": "Learned potentials made this structure. NEP89 quenched the two films, and PET-MAD relaxed them, and then, with every mass set to 25 u, melted the middle of the stack at 5000 K, held it at 3200 K for 4.5 ps, cooled it to 1400 K in 9 ps and then to 100 K, and relaxed it. r²SCAN at 500 eV (PAW, Γ point, dipole correction) then relaxed it for up to 12 steps, towards 0.12 eV/Å. Atoms tagged 0 stayed where the potentials put them, and those tagged 2 moved as one body. The undoped stacks' and crystalline oxides' values were calculated beforehand in the DFT code, with the same PAW files. A threshold shift is the vacuum step of a blank, which is the same stack with a layer of HfO₂, less this stack's.", "check_against_measurements": "This method missed its check: for six elements, differences between mean shifts were 0.32 V off, where 0.25 was allowed and predicting no change gives 0.44. That supports a large change's direction, and not its size. The other quantities are unchecked. No measured shift was compared for Ra. No measured shift was compared for Th.", "limits": "There is no silicon channel, gate metal or fixed charge, and the layer was put at the interface by hand. The potentials have no explicit long-range electrostatics. PET-MAD's energies favour large dipoles more than r²SCAN's do, so it probably exaggerates differences between layers. The slab's free faces can set its gap. The melt's height is fixed by an assumed volume for each oxide, which the added thickness mostly repeats.", "note": "This is one small glass. Its step scatters from glass to glass by 0.6 to 1.2 V, depending on the layer, so only the mean of many is a prediction. A state's shares are as the DFT code divides it among the atoms, and another division would give other shares.", "zero_of_the_shifts": "The blank only adds HfO₂ to HfO₂, which should shift nothing, yet its vacuum step lies 0.26 ± 0.05 V from that of the stack with no layer, for an unknown cause. So the zero of these shifts is unsure by about that much, and those from the blank were mostly more negative than the measured ones.", "threshold_shift_of_all_cells_V": {"mean": -0.759, "standard_error": 0.076, "cells": 128, "mean_from_the_stack_with_no_layer": -0.494}, "r2SCAN": {"vacuum_step_hafnia_less_silica_eV": -0.8, "slab_gap_eV": 3.985, "highest_filled_state_shares": {"O": 0.93, "Si": 0.04, "Hf": 0.0, "Ra": 0.03, "Th": 0.01}, "lowest_empty_state_shares": {"O": 0.54, "Si": 0.01, "Hf": 0.29, "Ra": 0.06, "Th": 0.09}, "threshold_shift_V": -1.105, "largest_force_left_eV_per_angstrom": 0.099, "dopants": {"Ra": {"effective_coordination_number": 6.67, "oxygen_bond_angstrom": 2.859, "share_of_its_oxygens_on_Si": 0.48, "share_of_its_oxygens_on_Hf": 0.48}, "Th": {"effective_coordination_number": 5.42, "oxygen_bond_angstrom": 2.321, "share_of_its_oxygens_on_Si": 0.35, "share_of_its_oxygens_on_Hf": 0.55}}, "Si_O_Si_bridges": 42, "oxygens_on_one_Si": 12, "O_O_bonds": 0}, "structure_from_the_learned_potentials": {"cell_angstrom": [10.5, 10.5, 30.0], "elements": "O O O O O Si O Si O O O O Si O Si O Si O Si O O O O Si O Si Si Si O Si O O O Si O Si Si O Si Si O O Si O O Si O Si O O O O O O O Si Si O O O O Si O O O O O O Si O O Si O Hf O O O O Hf Hf O O Hf O O Hf O O Hf O Hf O O O O O Hf O Hf O O O O O O O Hf O O O Hf Hf Hf O O Hf O Hf Hf O O O Hf Hf Hf O O O O O O Hf Hf Hf O O Hf O O O O O O Hf O Ra O Ra O Th O O O Ra O O O Th O Ra Th O Th O", "tags": "00010111010101100110000000010110111000000010110111001100010111111011110112222121121122112121222212112222122121122112121222111122211211121111121211111111111111111111", "positions_angstrom": [[1.98, 3.914, 7.982], [7.871, 2.614, 8.1], [5.545, 5.747, 6.604], [5.455, 8.785, 10.661], [4.013, 0.08, 6.024], [10.065, 8.886, 12.332], [3.367, 5.132, 10.509], [0.776, 6.619, 13.782], [9.98, 6.447, 5.222], [8.117, 3.615, 10.485], [4.756, 4.007, 8.372], [7.032, 0.05, 11.779], [0.583, 4.335, 8.712], [7.403, 9.772, 9.272], [2.028, 6.006, 10.836], [0.914, 9.46, 8.962], [7.845, 2.907, 6.485], [1.507, 0.629, 14.611], [3.488, 0.953, 9.696], [8.814, 4.104, 5.964], [8.344, 1.584, 5.65], [6.611, 7.559, 8.281], [1.002, 4.284, 5.568], [5.262, 9.753, 6.64], [1.362, 9.98, 6.448], [8.335, 0.04, 6.172], [10.143, 5.045, 6.063], [8.145, 10.303, 10.585], [5.351, 8.254, 6.017], [6.893, 8.885, 17.193], [0.895, 1.877, 12.568], [2.798, 0.661, 8.276], [1.659, 6.152, 12.42], [1.761, 9.034, 10.277], [7.05, 3.147, 15.36], [9.176, 7.733, 5.861], [5.084, 4.227, 6.802], [10.095, 8.07, 7.158], [2.203, 3.553, 6.394], [0.196, 9.522, 7.513], [6.27, 3.27, 6.234], [4.989, 9.603, 8.227], [6.914, 3.861, 11.59], [9.394, 0.018, 7.427], [8.921, 1.147, 10.208], [4.199, 3.871, 9.901], [2.123, 1.965, 6.089], [5.434, 10.282, 11.4], [3.392, 5.088, 18.805], [5.463, 3.671, 10.858], [6.756, 10.362, 6.511], [8.835, 9.25, 5.243], [4.684, 0.136, 12.772], [6.93, 2.621, 12.67], [10.26, 2.956, 8.884], [2.582, 0.539, 6.676], [6.294, 7.138, 6.734], [3.228, 2.521, 10.134], [7.734, 7.048, 6.053], [2.278, 7.494, 10.158], [9.447, 1.725, 14.545], [0.146, 1.032, 13.712], [5.674, 4.679, 17.435], [2.74, 3.427, 14.868], [9.017, 9.063, 11.131], [10.331, 5.324, 7.665], [4.576, 1.536, 14.982], [0.84, 5.186, 10.066], [8.772, 2.585, 9.444], [6.693, 9.827, 15.858], [3.7, 4.014, 5.986], [6.092, 8.838, 9.15], [8.36, 8.149, 17.164], [1.923, 7.44, 23.25], [5.42, 0.757, 24.778], [0.172, 1.07, 22.951], [5.419, 3.564, 24.716], [1.988, 5.01, 21.0], [8.923, 2.19, 23.245], [5.398, 1.126, 19.419], [1.934, 7.706, 21.119], [1.92, 0.757, 24.773], [3.708, 3.872, 20.644], [3.781, 2.471, 19.202], [5.424, 8.817, 24.724], [5.424, 7.441, 23.254], [8.707, 1.71, 17.386], [3.735, 10.42, 18.99], [3.673, 10.106, 24.349], [1.939, 10.19, 20.782], [0.174, 10.108, 24.347], [0.462, 7.83, 18.968], [3.672, 1.071, 22.958], [8.923, 6.005, 24.775], [5.418, 6.003, 24.777], [7.176, 8.849, 22.772], [1.986, 1.185, 19.326], [0.172, 6.323, 22.955], [9.135, 1.292, 19.309], [5.521, 10.197, 20.844], [1.921, 6.004, 24.771], [3.672, 6.324, 22.955], [1.919, 3.564, 24.71], [7.172, 6.325, 22.962], [5.552, 4.914, 20.295], [3.666, 3.594, 22.76], [0.17, 4.853, 24.34], [5.687, 7.735, 17.136], [0.172, 8.844, 22.769], [5.611, 1.757, 17.435], [0.226, 3.869, 20.641], [3.668, 4.854, 24.341], [5.421, 2.19, 23.248], [9.03, 2.431, 21.103], [3.616, 7.642, 19.039], [7.174, 10.107, 24.353], [5.39, 2.457, 21.135], [1.921, 2.189, 23.242], [7.074, 8.781, 20.602], [1.926, 8.815, 24.719], [8.921, 3.566, 24.714], [0.167, 3.595, 22.757], [1.971, 6.427, 19.539], [5.21, 6.27, 18.643], [0.152, 9.112, 20.576], [8.762, 10.148, 20.464], [7.17, 3.598, 22.762], [7.172, 1.075, 22.964], [8.924, 8.816, 24.727], [0.464, 5.173, 18.969], [2.277, 1.595, 17.3], [7.17, 4.855, 24.346], [7.261, 3.165, 17.294], [3.732, 9.032, 20.633], [8.989, 7.718, 21.01], [8.927, 0.758, 24.775], [7.165, 3.774, 20.78], [1.967, 2.471, 21.036], [7.195, 2.377, 19.332], [5.323, 7.722, 21.157], [0.27, 2.529, 19.139], [3.681, 8.848, 22.768], [6.72, 9.775, 18.603], [8.924, 7.443, 23.255], [10.463, 5.429, 14.51], [3.823, 9.606, 16.223], [8.513, 4.719, 17.41], [0.008, 9.34, 16.29], [9.935, 7.481, 13.105], [6.939, 1.236, 14.283], [9.851, 10.099, 13.388], [6.954, 7.101, 19.35], [5.045, 0.811, 10.18], [7.813, 5.899, 14.469], [1.01, 9.058, 11.697], [1.487, 7.644, 14.8], [8.821, 4.878, 20.512], [3.035, 1.903, 13.353], [7.067, 5.262, 12.298], [0.238, 3.423, 16.205], [9.033, 6.446, 18.81], [2.816, 10.25, 10.578], [3.905, 3.065, 16.775], [0.254, 0.009, 18.911]]}, "structure_after_r2SCAN": {"cell_angstrom": [10.5, 10.5, 30.0], "elements": "O O O O O Si O Si O O O O Si O Si O Si O Si O O O O Si O Si Si Si O Si O O O Si O Si Si O Si Si O O Si O O Si O Si O O O O O O O Si Si O O O O Si O O O O O O Si O O Si O Hf O O O O Hf Hf O O Hf O O Hf O O Hf O Hf O O O O O Hf O Hf O O O O O O O Hf O O O Hf Hf Hf O O Hf O Hf Hf O O O Hf Hf Hf O O O O O O Hf Hf Hf O O Hf O O O O O O Hf O Ra O Ra O Th O O O Ra O O O Th O Ra Th O Th O", "tags": "00010111010101100110000000010110111000000010110111001100010111111011110112222121121122112121222212112222122121122112121222111122211211121111121211111111111111111111", "positions_angstrom": [[1.98, 3.914, 7.982], [7.871, 2.614, 8.1], [5.545, 5.747, 6.604], [5.465, 8.647, 10.62], [4.013, 0.08, 6.024], [10.216, 9.043, 12.338], [3.381, 5.124, 10.453], [1.173, 6.88, 13.762], [9.98, 6.447, 5.222], [8.135, 3.646, 10.461], [4.756, 4.007, 8.372], [7.034, -0.131, 11.818], [0.583, 4.335, 8.712], [7.416, 9.738, 9.293], [2.073, 6.034, 10.752], [0.914, 9.46, 8.962], [7.845, 2.907, 6.485], [1.699, 0.988, 14.354], [3.561, 0.908, 9.676], [8.814, 4.104, 5.964], [8.344, 1.584, 5.65], [6.611, 7.559, 8.281], [1.002, 4.284, 5.568], [5.262, 9.753, 6.64], [1.362, 9.98, 6.448], [8.335, 0.04, 6.172], [10.143, 5.045, 6.063], [8.161, 10.26, 10.61], [5.351, 8.254, 6.017], [7.546, 8.801, 16.803], [1.301, 1.94, 12.121], [2.798, 0.661, 8.276], [1.781, 6.3, 12.315], [1.827, 9.003, 10.207], [7.294, 3.237, 15.151], [9.176, 7.733, 5.861], [5.084, 4.227, 6.802], [10.095, 8.07, 7.158], [2.203, 3.553, 6.394], [0.196, 9.522, 7.513], [6.27, 3.27, 6.234], [4.989, 9.603, 8.227], [6.954, 3.829, 11.61], [9.394, 0.018, 7.427], [8.875, 1.145, 10.231], [4.239, 3.876, 9.897], [2.123, 1.965, 6.089], [5.435, 10.082, 11.439], [4.175, 5.096, 18.501], [5.48, 3.734, 10.874], [6.756, 10.362, 6.511], [8.835, 9.25, 5.243], [4.568, -0.29, 12.75], [6.902, 2.451, 12.477], [10.26, 2.956, 8.884], [2.582, 0.539, 6.676], [6.294, 7.138, 6.734], [3.332, 2.484, 10.1], [7.734, 7.048, 6.053], [2.326, 7.475, 9.99], [9.765, 2.218, 14.04], [0.434, 1.359, 13.34], [6.504, 4.628, 17.342], [3.44, 3.466, 14.502], [9.115, 9.075, 11.16], [10.331, 5.324, 7.665], [5.114, 1.411, 14.653], [0.853, 5.195, 10.055], [8.772, 2.585, 9.45], [7.312, 9.726, 15.468], [3.7, 4.014, 5.986], [6.102, 8.818, 9.138], [9.018, 8.077, 16.725], [2.711, 7.432, 22.84], [6.208, 0.749, 24.368], [0.96, 1.063, 22.541], [6.207, 3.556, 24.305], [2.731, 5.004, 20.632], [9.712, 2.182, 22.835], [6.164, 1.069, 19.008], [2.697, 7.702, 20.735], [2.708, 0.75, 24.363], [4.467, 3.852, 20.239], [4.582, 2.463, 18.778], [6.212, 8.81, 24.314], [6.212, 7.433, 22.844], [9.446, 1.657, 16.971], [4.502, 10.412, 18.634], [4.462, 10.098, 23.939], [2.708, 10.181, 20.393], [0.962, 10.1, 23.937], [1.223, 7.834, 18.569], [4.46, 1.064, 22.547], [9.711, 5.997, 24.365], [6.206, 5.996, 24.367], [7.965, 8.841, 22.362], [2.777, 1.172, 18.911], [0.96, 6.316, 22.545], [9.897, 1.305, 18.93], [6.31, 10.167, 20.466], [2.709, 5.996, 24.361], [4.46, 6.316, 22.545], [2.707, 3.557, 24.3], [7.96, 6.317, 22.552], [6.282, 4.947, 20.084], [4.454, 3.586, 22.35], [0.958, 4.846, 23.93], [6.38, 7.62, 16.76], [0.96, 8.837, 22.359], [6.43, 1.645, 17.045], [0.99, 3.869, 20.224], [4.456, 4.846, 23.931], [6.209, 2.182, 22.838], [9.811, 2.421, 20.715], [4.353, 7.648, 18.662], [7.962, 10.099, 23.943], [6.177, 2.434, 20.732], [2.709, 2.181, 22.832], [7.864, 8.759, 20.19], [2.714, 8.808, 24.309], [9.709, 3.558, 24.304], [0.955, 3.587, 22.347], [2.733, 6.423, 19.166], [5.974, 6.291, 18.407], [0.925, 9.101, 20.17], [9.506, 10.142, 20.04], [7.958, 3.59, 22.352], [7.961, 1.067, 22.554], [9.712, 8.809, 24.317], [1.249, 5.163, 18.548], [3.049, 1.547, 16.903], [7.959, 4.847, 23.936], [8.011, 3.19, 16.978], [4.495, 9.036, 20.225], [9.788, 7.712, 20.613], [9.715, 0.75, 24.364], [7.903, 3.802, 20.385], [2.748, 2.463, 20.622], [7.974, 2.383, 18.949], [6.091, 7.679, 20.716], [1.03, 2.529, 18.731], [4.469, 8.84, 22.358], [7.439, 9.691, 18.211], [9.712, 7.436, 22.845], [11.028, 5.725, 14.643], [4.402, 9.325, 15.547], [9.279, 4.711, 16.948], [0.55, 9.637, 16.004], [10.222, 7.77, 13.327], [7.477, 1.265, 14.173], [10.031, 10.424, 13.186], [7.786, 7.057, 18.978], [5.083, 0.746, 10.306], [8.263, 5.95, 14.486], [1.134, 9.044, 11.64], [2.125, 7.916, 14.542], [9.58, 4.851, 20.027], [3.464, 1.893, 13.054], [7.148, 5.155, 12.413], [1.023, 3.469, 15.951], [9.832, 6.439, 18.322], [2.91, 10.174, 10.492], [4.741, 2.948, 16.329], [1.014, 0.023, 18.562]]}, "run_times": ["melt and quench of 2 cells with the learned potential PET-MAD, 64 runs (164 atoms): 2,146 to 8,077 s each on 4 vCPUs (AMD EPYC, Intel Xeon).", "r²SCAN relaxation, 128 runs (164 atoms): 296 to 2,464 s each on 16 vCPUs (AMD EPYC, Intel Xeon).", "HSE06 single point, 4 runs (164 atoms): 992 to 1,272 s each on 16 vCPUs (Intel Xeon)."]}